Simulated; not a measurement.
{"property": "capture of carriers at a defect's level", "host": "diamond", "formula": "C", "space_group": "Fd-3m", "defect": "O on a site of C next to a vacancy of C", "symbol": "O_C–v_C", "level": "(0/-1)", "series": ["Capture at the levels of O_C–v_C in diamond", "Capture at the (0/-1) level of O_C in diamond, alone and with a neighbouring defect", "Capture at the (0/-1) level of v_C in diamond, alone and with a neighbouring defect"], "method": "Every value is calculated by DFT, and not measured, in our plane-wave PAW DFT code. Each is under its method's name: the screened hybrid HSE06; DD-r²SCAN, which is r²SCAN with a share of 1/ε∞ = 0.173 of unscreened exact exchange; the middle-range hybrid HISS; or plain r²SCAN, whose gap is too narrow. The cell has 216 sites, on r²SCAN's lattice, with a shifted 2×2×2 k-mesh and smooth cutoffs centred on 510 eV (HSE06 and HISS) and 540 eV (DD-r²SCAN and r²SCAN). Each charge's start came from a search of many sites, shapes and spins in r²SCAN and HSE06, on an earlier build. HSE06 relaxed those starts. To find two states that a downhill path joins, one charge's structure is then given the other charge and relaxed. Each method relaxed both states at those spins, and followed each along the line through the minima, with closed shells kept unpolarised. Lower electronic states were searched for at both minima's structures, and not at the other points. The points take a looser SCF tolerance than the default, which moved a test's energy by under 0.2 meV. Where the carrier leaves its orbital on the defect, the difference of the two curves is extended as a straight line. Levels have Kumagai and Oba's correction (Phys. Rev. B 89, 195205), and count from that method's own band edges. Cross-sections follow Alkauskas, Yan and Van de Walle (Phys. Rev. B 90, 075202), on each method's anharmonic curves. All take HSE06's electron–phonon coupling with the bands within 26 meV of the edge, uncorrected for the cell's charge, and a point charge's Sommerfeld factor at HSE06's harmonic mean mass. That analysis is by our own code. There is no spin–orbit coupling, dispersion term, vibrational entropy or narrowing of the gap by vibrations.", "lab_check": {"result": "This kind missed most of the marks that were set before it was compared with measurements. Only its levels passed. The figures are HSE06's, mostly for Si, Ge and GaN, and no gate oxide or silicon nitride was checked.", "levels": "Passed in HSE06 and DD-r²SCAN, and missed in the other two. 55 of 57 were found, and missed by 0.13 eV on average (10% of the gap), and by up to 0.67. DD-r²SCAN's missed by 0.13, HISS's by 0.18 and r²SCAN's by 0.28. Differences within a host missed by 0.14 eV, which is 90% of their mean size, though those over 0.2 eV had the right sign in 93% of pairs. The only three in oxides (Ga₂O₃ and ZnO) were all about 0.4 eV too shallow (34 to 71% of their depth). HSE06's gaps of GaN and AlN are 8% too narrow, and the other hybrids' 5 to 16% too wide. Oxides' gaps may be further off.", "relaxation_energies": "Missed. 20 were too large by 0.17 eV on average (53% of the measured mean), as an offset and not a factor, and the other hybrids' were larger still. In GaN about 0.07 eV of that comes from how the measured ones are defined. Changes within a host were good to 28%, and those over 0.1 eV had the right sign in 96% of pairs. Ten phonon energies were 37% too low, largely as they leave out the ions beyond the cell.", "light": "Missed. All 16 energies were too low, by 0.45 eV on average (17%; DD-r²SCAN's missed by 12% and HISS's by 11%) and by up to 1.3 in ZnO, though changes over 0.2 eV within a host all had the right sign. Ten widths in GaN were within 11% on average, but their order was unreliable.", "cross_sections": "Missed badly. 30 of 44 got a value. The 16 that release under three times their relaxation energy were off by a median factor of 10, and by up to 10⁵. The other 14 were off by a median factor of about 6,000, and by up to 10¹⁰ or more, nearly all too low, as were all 7 at attractive centres.", "barriers": "Missed. The cross-sections' own had a value for only 11, which missed by 0.02 eV on average, or as much as their size. Of the 16 classical barriers on the curves, 8 were under 0.1 eV, and the rest were 0.12 to 2.3 eV. So a high barrier or a small cross-section here doesn't show that the real capture is slow."}, "known_error": "A random sample, of 69 levels of 25 defects, was repeated in HSE06 in a cell about twice as large, at one k-point. In gaps over 2 eV the levels moved by 0.3% of the gap on average, the relaxation energies by 1.5% of their mean and the barriers by 5% of theirs. In narrower gaps those were 1.3%, 7% and 27%, the last mostly in a few cases. Cross-sections typically moved under twofold, but at worst by over 10⁵ (in Ge). By the later, fuller set of those repeats, about one in nine distances between the minima, and one in seven Huang–Rhys factors, moved by 10% or more. Searching 26 crossings in all coordinates changed their barriers by about 20% of their mean, and lowered 5 by over 0.1 eV. In a small cell, VASP's HSE06 repeated 172 sums of the two relaxation energies to 0.3% of their mean in the wider gaps, and to 0.5% in the narrower. In one more it ended in another electronic state, and was 55% higher. A barrier that rests on an extended curve is rough. Searching 61 defects again, with three times the random moves, found a lower state at 7 of their 183 stable charges (4%).", "definitions": "Q is the mass-weighted distance along the straight line from the higher charge's minimum (x = 0) to the lower's (x = 1). A charge's relaxation energy is its energy at the other's structure above its own minimum. Its phonon energy is from the cell's curvature along Q about that minimum, and its Huang–Rhys factor counts the phonons in its relaxation. A barrier on the curves is the least classical energy at which the two states meet, with the carrier at its band's edge. Tunnelling or a crossing off the line can make a real activation energy far lower, and a repulsive centre's field adds to it. Marcus's is (released − λ)²/4λ, for the mean relaxation energy λ, where the two are within twofold. A capture is inverted if it releases more than the final charge's relaxation energy. Light's energies are vertical ones, between the level and that band's edge. They're given where they lie in the gap and both charges keep the carrier on the defect, and don't show that it glows. A width is at half height, for a Gaussian. It takes one vibration along the line for all those in the cell, and so is narrower than they would give wherever soft and stiff ones both take part. A cross-section is for direct capture by many phonons alone, into one final structure, and is the coefficient over √(3kT/m), with the density-of-states mass. It leaves out capture through excited or hydrogen-like states, other vibrations, Auger capture and light, so a real one can be far larger. The carrier is taken to be in its band, though many oxides trap holes by themselves. A host's atom between the sites, with an empty site beside it, has sometimes just swung aside by about 1 Å, with its bonds whole. A small v is a vacancy.", "notes_with_values_in_HSE06_unless_they_name_another_method": ["Some of these results are doubtful; see the notes after them."], "band_gap_eV": {"HSE06": 5.3, "DD-r²SCAN": 5.59, "HISS": 6.02, "r²SCAN": 4.36}, "level_above_valence_band_eV": {"HSE06": 2.95, "DD-r²SCAN": 2.91, "HISS": 3.24, "r²SCAN": 2.33}, "distance_between_the_minima_u½Å": {"HSE06": 1.61, "DD-r²SCAN": 1.61, "HISS": 1.67, "r²SCAN": 1.55}, "longest_move_of_an_atom_Å": {"HSE06": 0.3, "DD-r²SCAN": 0.3, "HISS": 0.31, "r²SCAN": 0.29}, "states": [{"charge": 0, "net_spin_μB": 2, "structure_in_HSE06": "One O lies on a 4-fold site of C, with 3 C at 1.53 Å. A 4-fold site of C is empty, 1.70 Å from the O.", "relaxation_energy_eV": {"HSE06": 0.97, "DD-r²SCAN": 0.95, "HISS": 1.11, "r²SCAN": 0.41}, "phonon_energy_meV": {"HSE06": 83, "DD-r²SCAN": 81, "HISS": 88, "r²SCAN": 76}, "Huang_Rhys_factor": {"HSE06": 12.0, "DD-r²SCAN": 12.0, "HISS": 13.0, "r²SCAN": 5.4}}, {"charge": -1, "net_spin_μB": 3, "structure_in_HSE06": "One O lies on a 4-fold site of C, with 2 C at 1.42 Å. A 4-fold site of C is empty, 1.62 Å from the O.", "relaxation_energy_eV": {"HSE06": 1.41, "DD-r²SCAN": 1.5, "HISS": 1.82, "r²SCAN": 1.22}, "phonon_energy_meV": {"HSE06": 78, "DD-r²SCAN": 79, "HISS": 80, "r²SCAN": 78}, "Huang_Rhys_factor": {"HSE06": 18.0, "DD-r²SCAN": 19.0, "HISS": 23.0, "r²SCAN": 16.0}}], "electron_capture": {"reaction": "O_C–v_C(0) + e⁻ → O_C–v_C(-1)", "centre": "neutral", "energy_released_eV": {"HSE06": 2.35, "DD-r²SCAN": 2.67, "HISS": 2.78, "r²SCAN": 2.03}, "barrier_on_the_curves_eV": {"HSE06": "not found, as the level stops moving", "DD-r²SCAN": "not found, as the level stops moving", "HISS": "not found, as the level stops moving", "r²SCAN": "not found, as the level stops moving"}, "Marcus's_barrier_eV": {"HSE06": 0.28, "DD-r²SCAN": 0.43, "HISS": 0.29}, "emitted_light_eV": {"HSE06": 0.94, "DD-r²SCAN": 1.17, "HISS": 0.96, "r²SCAN": 0.81}, "absorbed_light_that_frees_the_carrier_eV": {"HSE06": 3.32, "DD-r²SCAN": 3.62, "HISS": 3.89, "r²SCAN": 2.43}, "no_cross_section": "No usable electron–phonon coupling was obtained."}, "hole_capture": {"reaction": "O_C–v_C(-1) + h⁺ → O_C–v_C(0)", "centre": "attractive", "energy_released_eV": {"HSE06": 2.95, "DD-r²SCAN": 2.91, "HISS": 3.24, "r²SCAN": 2.33}, "barrier_rests_on_an_extended_curve_in": "r²SCAN", "barrier_on_the_curves_eV": {"HSE06": "not found, as the level stops moving", "DD-r²SCAN": "not found, as the level stops moving", "HISS": "not found, as the level stops moving"}, "Marcus's_barrier_eV": {"HSE06": 0.65, "DD-r²SCAN": 0.58, "HISS": 0.54}, "emitted_light_eV": {"HSE06": 1.98, "DD-r²SCAN": 1.97, "HISS": 2.13, "r²SCAN": 1.92}, "its_width_at_0_K_eV": {"HSE06": 0.37, "DD-r²SCAN": 0.29, "HISS": 0.38}, "absorbed_light_that_frees_the_carrier_eV": {"HSE06": 4.36, "DD-r²SCAN": 4.41, "HISS": 5.06, "r²SCAN": 3.55}, "no_cross_section": "No usable electron–phonon coupling was obtained."}, "agreement_between_methods": {"the_level_lies": {"in the gap's upper half": "HSE06, DD-r²SCAN, HISS and r²SCAN"}, "the_electron's_capture_is": {"inverted": "HSE06, DD-r²SCAN, HISS and r²SCAN"}, "the_hole's_capture_is": {"inverted": "HSE06, DD-r²SCAN, HISS and r²SCAN"}, "range_of_λ_among_the_hybrids_as_percent_of_its_mean": 21}, "atoms_in_HSE06": {"orbital_that_takes_the_carrier": "By Löwdin's projections at x = 0.5 and one k-point, which can make like atoms differ, it has 53% on C2 (mostly p) and 18% on O1 (mostly p), and 5% on the half of the atoms that is furthest from the defect.", "bonds_and_near_distances_that_change_most_Å_from_0_to_-1": ["C2–O1 1.532 → 2.056", "C4–O1 2.728 → 2.509", "C3–O1 1.532 → 1.416", "C1–O1 1.532 → 1.416", "C2–C9 1.537 → 1.476", "C2–C8 1.537 → 1.476", "C2–C7 1.522 → 1.485", "C6–C5 2.653 → 2.631", "C4–C6 2.653 → 2.675"], "shortest_distances_between_a_vacancy's_neighbours_Å": ["C–O 2.73 → 2.51 (2.52 in the perfect crystal)", "C–C 2.65 → 2.63 (2.52 in the perfect crystal)", "C–C 2.65 → 2.68 (2.52 in the perfect crystal)", "C–C 2.65 → 2.68 (2.52 in the perfect crystal)", "C–O 2.73 → 2.73 (2.52 in the perfect crystal)", "C–O 2.73 → 2.73 (2.52 in the perfect crystal)"], "columns": "atom | place at x = 0, in Å from the defect's middle | move to x = 1, in Å | moments at x = 0 and 1, in μB", "nearest_atoms": ["O1 | -0.49 0.49 -0.49 | 0.17 -0.17 -0.17 | 0.01 0.14", "C1 | -1.32 -0.49 -1.32 | 0.07 0.00 -0.04 | 0.00 0.01", "C2 | -1.32 1.32 0.49 | -0.12 0.12 0.16 | 0.00 0.52", "C3 | 0.49 1.32 -1.32 | 0.00 -0.07 -0.04 | 0.00 0.01", "C4 | 1.44 -1.44 -0.44 | 0.01 -0.01 -0.02 | 0.43 0.46", "C5 | 1.44 0.44 1.44 | -0.01 0.00 0.00 | 0.43 0.42", "C6 | -0.44 -1.44 1.44 | 0.00 0.01 0.00 | 0.43 0.42", "C7 | -2.19 2.19 -0.41 | 0.00 0.00 0.03 | 0.00 0.03", "C8 | -0.39 2.17 1.37 | -0.03 0.02 0.04 | 0.01 0.04", "C9 | -2.17 0.39 1.37 | -0.02 0.03 0.04 | 0.01 0.04"]}, "curves_in_HSE06": {"columns": "x | Q in u½Å | the cell's energy in eV above its own minimum, of O_C–v_C(0) | of O_C–v_C(-1). Brackets mark a point that the curve leaves out, as one charge's electrons are changing their state there or before it, and a dash one that wasn't obtained.", "points": ["-0.74 | -1.18 | 2.680 | (3.542)", "-0.60 | -0.96 | 1.464 | (2.501)", "-0.44 | -0.70 | 0.638 | (1.851)", "-0.31 | -0.50 | 0.285 | (1.610)", "0.00 | 0.00 | 0.000 | (1.410)", "0.25 | 0.40 | 0.100 | 1.055", "0.50 | 0.80 | 0.326 | 0.500", "0.75 | 1.21 | 0.621 | 0.123", "1.00 | 1.61 | 0.973 | 0.000", "1.26 | 2.03 | 1.381 | 0.127", "1.58 | 2.54 | 1.903 | 0.582", "1.91 | 3.08 | 2.722 | 1.384", "2.28 | 3.66 | 3.939 | 2.586"]}, "host_crystal": {"primitive_cell_Å": ["0.0000 1.7799 -1.7799", "-1.7799 -1.7799 0.0000", "0.0000 1.7799 1.7799"], "supercell_matrix": [[-3, 0, 3], [-3, 0, -3], [-3, -6, -3]], "nearest_image_Å": 10.7, "means_over_directions_in_r²SCAN": {"optical_permittivity": 5.78, "static_permittivity": 5.78}, "masses_of_one_band_and_valley_in_HSE06": {"electron": {"density_of_states": 0.48, "harmonic_mean": 0.37}, "hole": {"density_of_states": 0.61, "harmonic_mean": 0.33}}}, "notes_on_the_results": {"notes_with_values_in_HSE06_unless_they_name_another_method": ["At the other charge's structure O_C–v_C(0) has a lower electronic state than the one whose values are given: by 0.06 eV in r²SCAN (net spin 0 μB).", "In the search for starts O_C–v_C(-1) had another spin within 0.1 eV, so its spin is undecided.", "In r²SCAN the search's lowest O_C–v_C(-1) had a net spin of 1 μB, but that method's values here are at HSE06's spin.", "When the lowest O_C–v_C(-1) was given a hole, it relaxed to a state 0.40 eV above the lowest O_C–v_C(0).", "In HSE06, DD-r²SCAN, HISS and r²SCAN the level stops moving along the line before it reaches the conduction band. An excited state, which an extended curve may follow, or other motions could still take it there, so this doesn't show that electrons are captured slowly.", "In HSE06, DD-r²SCAN and HISS the level stops moving along the line before it reaches the valence band. An excited state, which an extended curve may follow, or other motions could still take it there, so this doesn't show that holes are captured slowly.", "In HSE06, DD-r²SCAN, HISS and r²SCAN the carrier changes its orbital on the defect between the minima. The curves keep to one orbital, so barriers beyond that change are less sure."]}, "run_times": ["HSE06 relaxation and search for lower electronic states in our DFT code, 4 runs (215 atoms): 33 to 59 s each on one H100.", "HSE06 in our DFT code: both charges' relaxations, the points of both curves, and the searches for lower electronic states (215 atoms): 434 s on one H100.", "HSE06 relaxation of the perfect supercell, and band edges in the primitive cell, in our DFT code (216 atoms): 13 s on one H100.", "HSE06 electron–phonon couplings with the band edges in our DFT code (215 atoms): 116 s on one H100.", "DD-r²SCAN in our DFT code: both charges' relaxations, the points of both curves, and the searches for lower electronic states (215 atoms): 458 s on one H100.", "DD-r²SCAN relaxation of the perfect supercell, and band edges in the primitive cell, in our DFT code (216 atoms): 15 s on one H100.", "HISS in our DFT code: both charges' relaxations, the points of both curves, and the searches for lower electronic states (215 atoms): 452 s on one H100.", "HISS relaxation of the perfect supercell, and band edges in the primitive cell, in our DFT code (216 atoms): 24 s on one H100.", "r²SCAN in our DFT code: both charges' relaxations, the points of both curves, and the searches for lower electronic states (215 atoms): 3,252 s on 32 vCPUs (AMD EPYC 9755).", "r²SCAN relaxation of the perfect supercell, and band edges in the primitive cell, in our DFT code (216 atoms): 38 s on 32 vCPUs (Intel Xeon)."]}